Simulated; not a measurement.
{"formula": "AgZnGaS3", "space_group": "Cm", "property": "Seebeck coefficient against doping and temperature", "of": {"carriers": "holes"}, "method": {"name": "Boltzmann equation at a constant relaxation time, on r²SCAN's bands with spin–orbit coupling", "program": "The DFT code and BoltzTraP2 26.3.1"}, "notes": ["BoltzTraP2 interpolated the bands from 391 k-points that symmetry leaves distinct, and misses further points near the edges by about 1 meV.", "Each mass is that of one parabolic band with as many holes and the same conductivity or Seebeck coefficient.", "While one sign of carrier conducts, the coefficient depends on how the relaxation time changes with energy, and not on its length. The second set of values has scattering in proportion to the density of states, which in doped crystals missed measurements by more, nearly always falling short, and sometimes had the wrong sign.", "The highest power factor is sought among the dopings of 10¹⁷ to 10²¹ per cm³ that give the coefficient the carriers' own sign, and leave the Fermi level within 0.5 eV of the gap.", "Doping only moves the Fermi level in the static crystal's bands, which is crude at 10²¹ per cm³. Phonon drag and polarons are left out, and whether the crystal can be so doped or so heated isn't calculated.", "The remaining notes are on the crystal's structure and ground state.", "r²SCAN puts Cu's and Ag's filled d levels too high, so such a compound's gap is typically 0.6 to 1.1 eV too narrow, and can close."], "caution": "Some of these results are doubtful; see the notes after them.", "values": {"net_doping_per_cm3": [1e+18, 1e+19, 1e+20, 1e+21], "seebeck_coefficient_microvolt_per_K": {"300 K": [602, 404, 211, 50], "600 K": [672, 474, 277, 92], "900 K": [705, 511, 313, 121]}, "seebeck_coefficient_with_scattering_by_density_of_states_microvolt_per_K": {"300 K": [559, 362, 177, 27], "600 K": [639, 441, 245, 68], "900 K": [551, 482, 286, 102]}, "seebeck_coefficient_by_axis_microvolt_per_K": {"best conducting": {"300 K": [603, 405, 212, 53], "600 K": [676, 477, 280, 98], "900 K": [712, 516, 318, 126]}, "second": {"300 K": [605, 407, 212, 34], "600 K": [659, 461, 262, 57], "900 K": [670, 484, 285, 78]}, "third": {"300 K": [574, 376, 184, 28], "600 K": [638, 440, 243, 48], "900 K": [619, 474, 277, 85]}}, "conductivity_over_relaxation_time_1e18_per_ohm_m_s": {"300 K": [0.026, 0.26, 2.6, 23], "600 K": [0.025, 0.25, 2.4, 21], "900 K": [0.022, 0.22, 2.2, 19]}, "conductivity_over_relaxation_time_by_axis_1e18_per_ohm_m_s": {"best conducting": {"300 K": [0.066, 0.66, 6.6, 60], "600 K": [0.063, 0.63, 6.2, 56], "900 K": [0.058, 0.58, 5.7, 51]}, "second": {"300 K": [0.0096, 0.097, 0.98, 8.0], "600 K": [0.0088, 0.088, 0.87, 6.5], "900 K": [0.0073, 0.072, 0.7, 5.2]}, "third": {"300 K": [0.0029, 0.029, 0.27, 1.6], "600 K": [0.0021, 0.021, 0.2, 1.3], "900 K": [0.0017, 0.016, 0.16, 1.1]}}, "undoped_seebeck_coefficient_microvolt_per_K": {"900 K": -474}, "undoped_seebeck_coefficient_with_scattering_by_density_of_states_microvolt_per_K": {"900 K": -688}, "undoped_seebeck_coefficient_by_axis_microvolt_per_K": {"best conducting": {"900 K": -239}, "second": {"900 K": -669}, "third": {"900 K": -707}}, "undoped_conductivity_over_relaxation_time_1e18_per_ohm_m_s": {"900 K": 0.0031}, "undoped_conductivity_over_relaxation_time_by_axis_1e18_per_ohm_m_s": {"best conducting": {"900 K": 0.0044}, "second": {"900 K": 0.0026}, "third": {"900 K": 0.0023}}, "undoped_carriers_of_each_sign_per_cm3": {"900 K": 2.2e+16}, "fermi_level_below_the_valence_band_top_eV": {"300 K": [-0.12, -0.06, 0.01, 0.16], "600 K": [-0.29, -0.17, -0.04, 0.14], "900 K": [-0.47, -0.29, -0.11, 0.12]}, "conductivity_mass_in_electron_masses": {"300 K": [1.1, 1.1, 1.1, 1.2], "600 K": [1.1, 1.1, 1.2, 1.3], "900 K": [1.3, 1.3, 1.3, 1.5]}, "seebeck_mass_in_electron_masses": {"300 K": [2.3, 2.3, 2.3, 1.7], "600 K": [2.0, 2.0, 2.0, 1.6], "900 K": [1.8, 1.8, 1.8, 1.5]}, "highest_power_factor_over_relaxation_time_1e10_W_per_m_K2_s": {"300 K": 13, "600 K": 25, "900 K": 33}, "doping_at_that_power_factor_per_cm3": {"300 K": 2e+20, "600 K": 4e+20, "900 K": 5e+20}, "seebeck_coefficient_at_that_power_factor_microvolt_per_K": {"300 K": 156, "600 K": 171, "900 K": 177}, "gap_of_these_bands_eV": 1.26}, "structure": {"cell": {"a": 12.933, "b": 3.798, "c": 5.666, "beta": 115.86}, "sites": [["Ag", "2a", 0, 0, 0], ["Zn", "2a", 0.3326, 0, 0.3155], ["Ga", "2a", 0.6638, 0, 0.6643], ["S", "2a", 0.1777, 0, 0.4378], ["S", "2a", 0.4986, 0, 0.6981], ["S", "2a", 0.8182, 0, 0.0662]], "relaxed_in": "r²SCAN", "starting_structure": "a calculated one, made by putting other elements into a structure from the Materials Project or the Crystallography Open Database and relaxing it with the learned potential PET-OMat"}, "ground_state": {"method": "r²SCAN", "program": "dft", "energy_above_hull_meV_per_atom": 22, "magnetic_order": "none"}, "notes_on_the_results": {"notes": ["The bands have a gap of 1.26 eV, against a gap of 1.27 eV without spin–orbit coupling.", "Within 0.3 eV of their top, the valence bands have maxima at the zone-boundary point k = (1, 0, 0) (one valley). Here k is in the reciprocal axes of the conventional cell. Valleys with a barrier of under 15 meV between them count as one.", "At 900 K and light doping, the undoped crystal's own electrons and holes shrink the second set's values, which then hang on the gap.", "The undoped values hang on the gap, and the coefficient above all on the assumption that electrons and holes have the same relaxation time. At 900 K they hold only for a perfect crystal, since a real one's defects can outnumber so few carriers. At 300 and 600 K the gap is too wide for the sums to give them.", "The values without an axis are for grains of all orientations side by side. In so low a symmetry the axes are the conductivity's principal ones, which are found anew at each doping and temperature. It can conduct under 5% as well along the third as it does at best, so the coefficient there is of little use, and a few carriers of the other sign can set it."], "on_the_method": {"known_error": "In our only tests with gaps over 1 eV in r²SCAN, on three oxides and TiCoSb, whose gaps reach 2.2 eV, it fell short of all 14 measured coefficients, typically by a third."}}, "run_times": {"this_property": ["r²SCAN+SOC single point with band energies, 3 runs (6 atoms, 64 k-points): from 14 s (bands at 94 k-points) to 35 s (bands at 154 k-points) on 16 vCPUs (AMD EPYC), summing to 72 s.", "r²SCAN+SOC single point with band energies (6 atoms, 64 k-points, bands at 5 k-points): 17 s on 4 vCPUs (AMD EPYC).", "BoltzTraP2, band interpolation and Boltzmann transport (6 atoms, 8 bands, 391 irreducible k-points): 28 s on 4 vCPUs (AMD EPYC).", "BoltzTraP2, band interpolation and search for valleys (6 atoms, 8 bands, 391 irreducible k-points): 21 s on 4 vCPUs (AMD EPYC).", "Together these used 24 vCPU-minutes."]}}